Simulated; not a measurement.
{"formula": "KNaSmTaO5", "space_group": "P4/nmm", "property": "point defect", "of": {"defect": "interstitial H"}, "method": {"name": "HSE06 supercell at one k-point, with the atoms held where r²SCAN left them after a search in PBEsol, and corrected for its size", "program": "VASP 6.6.1, with our DFT code for the band gap and the permittivities, and pydefect 0.10.1 for the correction", "known_error": "Hydrogen's levels were 0.09 eV from measured ones on average in eight semiconductors, though in wide gaps it came out deep where a shallow state is also seen."}, "notes": ["Charges from +1 to −1 were calculated, in a supercell of 72 atoms whose images lie 11.4 Å apart. There, at one mean-value k-point, away from Γ, VASP relaxed twelve defect structures with PBEsol, and then, with r²SCAN, the best at each charge that the defect held. A relaxation stops, often at its first step in the second functional, once it is predicted to gain under 4 meV more in the first or 8 meV in the second, and that gain is counted. One that runs out of steps may have up to 50 meV left. The size correction (after Kumagai and Oba) uses a static permittivity of 12.2 to 12.8 by axis.", "Only its likeliest places were calculated, so a lower one may have been missed. Only the nearest neighbours are listed, so longer bonds may be left out.", "In such a compound of Ta, HSE06's gap may be too wide as well as too narrow, and the levels' depths err with it.", "The remaining notes are on the crystal's structure and ground state.", "Sm is calculated as trivalent, with its 4f electrons held in the core, so their moment and levels are left out. Its PAW file is pslibrary's, regenerated with an added f projector that was set by agreement with VASP.", "Sm's empty 4f level may really lie below the conduction band, and narrow the gap.", "The gap in r²SCAN is usually too narrow, unless a real 4f level lies inside it.", "The ground state's values with spin–orbit coupling are our DFT code's without it, plus the changes that VASP finds in r²SCAN, since our DFT code can't add it with our PAW files that hold 4f electrons in the core."], "values": {"host_band_gap_eV": 5.08, "stable_charges": [1, -1], "transition_levels": [{"charges": "+1/-1", "above_valence_band_eV": 3.41, "below_conduction_band_eV": 1.67}]}, "structure": {"origin_choice": 2, "cell": {"a": 5.691, "c": 8.226}, "sites": [["K", "2a", 0.75, 0.25, 0], ["Na", "2c", 0.25, 0.25, 0.2411], ["Sm", "2b", 0.75, 0.25, 0.5], ["Ta", "2c", 0.25, 0.25, 0.7407], ["O", "2c", 0.25, 0.25, 0.9649], ["O", "8j", 0.0187, 0.0187, 0.6693]], "relaxed_in": "r²SCAN", "starting_structure": "a calculated one from the Materials Project"}, "ground_state": {"method": "r²SCAN", "program": "our DFT code", "energy_above_hull_meV_per_atom": 0, "magnetic_order_without_4f_moments": "none"}, "notes_on_the_results": {"notes": ["VASP then ran HSE06 on four of the defect's structures and on the perfect cell, with the atoms held. Those are the states that were stable in r²SCAN or might become so, and the hybrid hasn't tested any other charge. The valence-band top is the perfect cell's highest level, moved by r²SCAN's step from its k-point to the true top, and the gap of 5.1 eV is HSE06's by our DFT code. These values leave out spin–orbit coupling, which hardly changes the ground state's gap. The 4f electrons of Sm are held in the core, so any band edge, level or trapping that they would bring is left out.", "As the Fermi level rises through the gap, the defect's charge goes from +1 to −1. (+1/−1) lies 3.41 eV above the valence-band top and 1.67 eV below the conduction-band bottom. It takes more than one electron at once (negative U), and there the charge 0 lies 1.59 eV higher by a hydrogen-like estimate.", "Counting from the valence-band top, the study from r²SCAN's energies, in the same gap, has (+1/−1) at 3.22 eV.", "At a charge of +1, it has 1 O at 0.99 Å. At a charge of −1, it has 1 Ta at 1.95 Å and 1 Na at 2.10 Å."]}, "run_times": {"this_property": ["Our DFT code, r²SCAN single point (18 atoms, 36 k-points): 11 s on 4 vCPUs (Intel Xeon).", "Our DFT code, HSE06 single point (18 atoms, 32 k-points): 41 s on 16 vCPUs (Intel Xeon).", "Our DFT code, r²SCAN single point with band energies (18 atoms, 64 k-points, bands at 4 k-points): 17 s on 4 vCPUs (Intel Xeon).", "Our DFT code, r²SCAN DFPT Γ-point phonons, permittivity and Born charges with their ground state (18 atoms, 36 k-points): 3.5 min on 16 vCPUs (AMD EPYC).", "pydefect, finite-size charge corrections, 20 runs: 2 to 3 s each on 4 vCPUs, summing to 48 s.", "Its runs, timed or not, include those on the perfect crystal, and the semilocal search for the defect's structures."]}}